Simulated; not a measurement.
{"formula": "Ni2GeSi", "space_group": "Pmn2_1", "property": "surface energy and work function", "of": {"face": "(1 0 1)", "terminations": ["Ge, with Ni at 0.79 Å beneath it as cut", "Si, with Ni at 0.79 Å beneath it as cut"]}, "method": {"name": "r²SCAN on a slab", "program": "dft", "known_error": "In our r²SCAN tests, work functions were 0.2 eV too low on average and up to 0.7 (37 faces of 16 crystals), and five elements' mean surface energies within 21% of measurement; compounds' are untested."}, "notes": ["The slab has no spin, so any moment that Ni would take up at the face is left out.", "The surface stress is rough: in our test on one face of a metal, it went from 0.8 to 1.9 N/m with the mesh and the thickness.", "The cut breaks 11.5 Ni–Ge (2.38 to 2.46 Å), 11.5 Ni–Si (2.32 to 2.37 Å), 5.8 Ge–Si (2.74 Å) and 5.8 Ni–Ni (2.74 Å) bonds per nm², for the two new faces together.", "The slab's two sides differ, so its energy and stress are their means, and any pair of numbers is in the order of the terminations.", "The slab is bare and stoichiometric. A learned potential (PET-OMat) chose its cut and starting positions, from which r²SCAN relaxed it, with its middle held. A reconstruction may have been missed, and no other thickness was tried."], "structure": {"cell": {"a": 3.365, "b": 5.26, "c": 5.691}, "sites": [["Ni", "2a", 0, 0.2319, 0], ["Ni", "2a", 0, 0.7556, 0.1206], ["Ge", "2a", 0, 0.5643, 0.7282], ["Si", "2a", 0, 0.0655, 0.3945]], "relaxed_in": "r²SCAN", "starting_structure": "a calculated one from the Open Quantum Materials Database", "slab": {"atoms": 32, "thickness_A": 11.6, "surface_cell": {"a": 5.26, "b": 6.61, "gamma": 90.0}}}, "values": {"mean_surface_energy_J_per_m2": 1.51, "work_function_eV": [4.76, 4.73], "mean_tensile_surface_stress_averaged_over_directions_N_per_m": 0.3, "outer_atoms_move_out_from_slab_middle_A": [{"Ge": -0.05}, {"Si": -0.17}]}, "ground_state": {"method": "r²SCAN", "program": "dft", "energy_above_hull_meV_per_atom": 36, "magnetic_order": "none"}, "run_times": {"this_property": ["The learned potential PET-OMat, first guess at the structure, which DFT may not use (8 atoms): 16 s on 4 vCPUs (AMD EPYC).", "The learned potential PET-OMat, screening and relaxations of candidate slabs, 3 runs (at most 112 atoms): from 43 s (1 face) to 3.4 min (13 faces) on 16 vCPUs (AMD EPYC), summing to 5.1 min.", "r²SCAN relaxation in a fixed cell, 3 runs (cell with vacuum, 5 steps): from 49 s (24 atoms, 77 k-points) to 2.2 min (48 atoms, 42 k-points) on 16 vCPUs (AMD EPYC), summing to 4.5 min.", "r²SCAN single point, 6 runs: from 17 s (8 atoms, 2,210 k-points) to 3.6 min (48 atoms, 99 k-points, cell with vacuum) on 16 vCPUs (AMD EPYC), summing to 7.2 min.", "Together these used 4.5 vCPU-hours.", "These runs were for 3 cuts of its faces together."]}}